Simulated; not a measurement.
{"formula": "CsBa(CO3)F", "space_group": "P-6m2", "property": "spin–orbit splittings at the band edges", "method": {"name": "r²SCAN with spin–orbit coupling", "program": "dft", "known_error": "In our tests on 11 semiconductors with no atom heavier than tellurium, r²SCAN's split-off energies were typically 5% under the measured ones (in Carrier and Wei, arXiv:cond-mat/0403409), while its gaps are usually too narrow, and its spin splittings have had only one test against measurement (Sakano et al., arXiv:1205.3005)."}, "notes": ["The bands, and so the gap, were made self-consistent with spin–orbit coupling, with no atom moved.", "Coordinates of k are in the reciprocal axes of the conventional cell.", "The remaining notes are on the crystal's structure and ground state.", "The gap in r²SCAN is typically 20 to 30% too narrow, by our tests."], "structure": {"cell": {"a": 5.578, "c": 5.148}, "sites": [["Cs", "1a", 0, 0, 0], ["Ba", "1d", "1/3", "2/3", 0.5], ["C", "1f", "2/3", "1/3", 0.5], ["O", "3k", 0.8004, 0.1996, 0.5], ["F", "1c", "1/3", "2/3", 0]], "relaxed_in": "r²SCAN", "starting_structure": "a calculated one from the Open Quantum Materials Database"}, "values": {"r²SCAN_gap_without_the_coupling_eV": 4.76, "r²SCAN_gap_with_the_coupling_eV": 4.76, "valence_top_at": "near k = (0, 0, 0.42)", "conduction_bottom_at": "Γ", "valence_spin_splitting_meV": 0, "valence_spin_splitting_coefficient_α_eV_Å": "under 0.05", "conduction_spin_splitting_meV": 0, "conduction_spin_splitting_coefficient_α_eV_Å": "under 0.05"}, "ground_state": {"method": "r²SCAN", "program": "dft", "energy_above_hull_meV_per_atom": 6, "magnetic_order": "none"}, "notes_on_the_results": {"notes": ["Without the coupling, neither edge is a threefold level that lies clear of the other bands, so no split-off energy is given.", "Spins at the valence edge: the band's two branches lie within 1 meV of each other. Near A they have no splitting that is linear in k, or one with a coefficient under 0.05 eV Å.", "Spins at the conduction edge: the band's two branches lie within 1 meV of each other. Near Γ they have no splitting that is linear in k, or one with a coefficient under 0.05 eV Å."]}, "run_times": {"this_property": ["r²SCAN+SOC single point with band energies (7 atoms, 80 k-points, with a search for the band edges over many further k-points): 16 s on 16 vCPUs (Intel Xeon)."]}}